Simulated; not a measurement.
{"guest": "Cu", "face": "ε-TaN(10-11)", "about": "Cu in place of N, from the face inwards. That bears on whether it gathers at the face of a growing film of TaN, or is buried in it. The face was cut from the crystal with a = 5.21, c = 2.91 Å, with N outermost.", "method": "Plane-wave PAW DFT in VASP 6.6.1, with its usual datasets at 450 eV. rev-vdW-DF2 made the structures, from the proposals of the learned potential PET-MAD. RPBE, BEEF-vdW and r²SCAN+rVV10 are single points on those, with all lengths scaled to each one's own lattice. The face is an ideal one, in a small cell with no other defect, and energies are electronic unless they say otherwise. The slab is Ta45N45, 11.6 Å thick with its lowest 33 atoms held, in a cell of 0.84 nm² by 25.2 Å. Its k-mesh is 2×2 shifted for structures and 4×4 shifted for energies, which are extrapolated from a Gaussian smearing of 0.2 eV, and have a dipole correction. The slab's runs have no spin, and each state was tested for a magnet from one start in rev-vdW-DF2. Against rev-vdW-DF2's, lengths are +0.8% in RPBE, +0.4% in BEEF-vdW, -0.2% in r²SCAN+rVV10. The guest is counted from solid Cu, and the atom that it replaces from NH3 less 3/2 H2, in the gas, which needn't be in equilibrium with this compound.", "search": "One N atom was replaced in each of 4 of its planes. At each site, PET-MAD relaxed 32 starts up to 1.5 Å off the site, and DFT the lowest one or two that stayed within 2.4 Å of it and left the other atoms on theirs. Any structure in which whole planes of the film had slid was set aside, even if lower, since these values are for the unfaulted film. The guest may be lower between the atoms, on top of the face, or where a neighbour has filled the site, none of which is sought here, and nor is any barrier.", "known_errors": ["Our check against measurements, mostly quoted ones, had only lone atoms in pure metals, with no halogen and only two on a lattice site. It added the interstitials' zero-point energies. For the deepest H's energy against the enthalpy of solution in the bulk, in 14 cases (H), rev-vdW-DF2 was off by a mean 0.11 eV (24% of their mean size), and by 21% in the changes between them, which met our mark. The first figure is 42% in RPBE, 52% in BEEF-vdW and 23% in r²SCAN+rVV10. For the face's state against the deepest, beside the enthalpy of segregation, in 15 cases (C, S, Si and H), rev-vdW-DF2 was off by a mean 0.29 eV (23% of their mean size), and by 56% in the changes between them, which missed our mark. The first figure is 25% in RPBE, 25% in BEEF-vdW and 30% in r²SCAN+rVV10. Those on a lattice site were off by 0.70 eV (50%) and 0.75 eV (79%), against measurements that we had marked beforehand as weak.", "In random samples, the differences between a case's states and tops moved by a mean 0.01 eV (1% of their mean size) and at most 0.10 eV, in 174 cases, with two more k-points each way in rev-vdW-DF2. Lone atoms' formation energies then moved by a mean 0.01 eV (1% of their mean size) and at most 0.14 eV, in 171 cases. The Bader charges' grid wasn't tested.", "Our DFT code, a second code with its own datasets, differed on the energies between states and tops by a mean 0.02 eV (1% of their mean size) and at most 0.14 eV, in 122 cases, and in r²SCAN+rVV10 by a mean 0.02 eV (1% of their mean size) and at most 0.15 eV, in 122 cases. It didn't repeat the formation energies.", "On lattice sites, a larger slab moved those differences in rev-vdW-DF2 by a mean 0.11 eV (13% of their mean size) and at most 0.53 eV, in 18 cases, and the formation energies by a mean 0.09 eV (5% of their mean size) and at most 0.59 eV, in 20 cases.", "Between the atoms, a larger slab moved those differences in rev-vdW-DF2 by a mean 0.08 eV (4% of their mean size) and at most 0.37 eV, in 9 cases, and the formation energies by a mean 0.05 eV (4% of their mean size) and at most 0.20 eV, in 9 cases.", "With three times the starts, on the same potential, 1 of 119 states and 1 of 15 tops were new or over 0.05 eV lower."], "sites": [{"site_under_the_outermost_atoms_Å": 0.0, "the_guest_lies": "beside or over the vacancy, rather than in it", "formation_energy_eV": {"rev-vdW-DF2": 2.46, "RPBE": 1.96, "BEEF-vdW": 2.2, "r²SCAN+rVV10": 2.75, "range": "0.79 eV, 34% of their mean size", "signs": "agree"}, "energy_over_that_at_4.8_Å_eV": {"rev-vdW-DF2": -4.22, "RPBE": -4.07, "BEEF-vdW": -4.3, "r²SCAN+rVV10": -4.24, "range": "0.23 eV, 5% of their mean size", "signs": "agree"}, "in_rev-vdW-DF2": {"move_off_the_site_Å": 0.98, "height_over_the_clean_face's_outermost_atoms_Å": 0.95, "nearest_neighbours_Å": {"Ta": [2.58, 2.6, 2.7], "N": [3.0]}, "bader_charge_e": -0.49, "largest_move_of_a_film_atom_Å": 0.08, "it_and_its_neighbours_Å": "Cu 0.00 0.00 0.95; Ta -0.06 -2.08 -0.58; Ta 1.80 0.42 -0.89; Ta -1.48 0.35 -1.29; N -0.73 2.29 -0.84"}}, {"site_under_the_outermost_atoms_Å": 0.8, "the_guest_lies": "beside or over the vacancy, rather than in it", "formation_energy_eV": {"rev-vdW-DF2": 2.02, "RPBE": 1.43, "BEEF-vdW": 1.75, "r²SCAN+rVV10": 2.13, "range": "0.70 eV, 38% of their mean size", "signs": "agree"}, "energy_over_that_at_4.8_Å_eV": {"rev-vdW-DF2": -4.67, "RPBE": -4.59, "BEEF-vdW": -4.75, "r²SCAN+rVV10": -4.86, "range": "0.27 eV, 6% of their mean size", "signs": "agree"}, "in_rev-vdW-DF2": {"move_off_the_site_Å": 1.5, "height_over_the_clean_face's_outermost_atoms_Å": 0.53, "nearest_neighbours_Å": {"N": [2.13], "Ta": [2.57, 2.62, 2.83, 2.89]}, "bader_charge_e": -0.39, "largest_move_of_a_film_atom_Å": 0.17, "it_and_its_neighbours_Å": "Cu 0.00 0.00 0.53; N 0.45 -2.01 0.02; Ta 1.33 1.94 -0.51; Ta -1.08 -1.50 -1.33; Ta -1.97 1.46 -0.88; Ta 2.16 -1.35 -0.85"}}, {"site_under_the_outermost_atoms_Å": 2.4, "the_guest_lies": "in the site", "formation_energy_eV": {"rev-vdW-DF2": 5.83, "RPBE": 5.28, "BEEF-vdW": 5.68, "r²SCAN+rVV10": 6.06, "range": "0.78 eV, 14% of their mean size", "signs": "agree"}, "energy_over_that_at_4.8_Å_eV": {"rev-vdW-DF2": -0.85, "RPBE": -0.75, "BEEF-vdW": -0.82, "r²SCAN+rVV10": -0.93, "range": "0.18 eV, 21% of their mean size", "signs": "agree"}, "in_rev-vdW-DF2": {"move_off_the_site_Å": 0.38, "height_over_the_clean_face's_outermost_atoms_Å": -2.05, "nearest_neighbours_Å": {"Ta": [2.29, 2.31, 2.33, 2.45, 2.48, 2.89], "N": [2.3]}, "bader_charge_e": -0.77, "largest_move_of_a_film_atom_Å": 0.51, "it_and_its_neighbours_Å": "Cu 0.00 0.00 -2.05; Ta 0.61 -1.19 -0.18; N 0.55 0.84 0.02; Ta 1.69 0.54 -3.52; Ta -1.09 1.82 -1.08; Ta -0.31 -2.29 -2.83; Ta -1.82 0.32 -3.70; Ta 2.16 1.58 -0.96"}}, {"site_under_the_outermost_atoms_Å": 4.8, "the_guest_lies": "in the site", "formation_energy_eV": {"rev-vdW-DF2": 6.69, "RPBE": 6.03, "BEEF-vdW": 6.5, "r²SCAN+rVV10": 6.99, "range": "0.96 eV, 15% of their mean size", "signs": "agree"}, "in_rev-vdW-DF2": {"move_off_the_site_Å": 0.15, "height_over_the_clean_face's_outermost_atoms_Å": -4.68, "nearest_neighbours_Å": {"Ta": [2.26, 2.33, 2.33, 2.36, 2.39]}, "bader_charge_e": -0.92, "largest_move_of_a_film_atom_Å": 0.28, "it_and_its_neighbours_Å": "Cu 0.00 0.00 -4.68; Ta 1.78 0.67 -5.90; Ta -0.93 1.84 -3.60; Ta 0.67 -1.00 -2.68; Ta -0.24 -2.27 -5.30; Ta -1.78 0.46 -6.20"}}], "doubts": ["Some of these results are doubtful; see the notes after them."], "notes_on_the_results": {"doubts": ["The state at 0.0 Å isn't the lowest that was found. A structure with the guest over 2.4 Å from the site lies 0.14 eV lower, in rev-vdW-DF2 on the structures' mesh, and such structures weren't sought for themselves."]}, "run_times": ["rev-vdW-DF2 single points on a crystal at several volumes in VASP, 2 runs (1 to 6 atoms): 406 to 472 s each on 16 vCPUs (AMD EPYC).", "RPBE single points on a crystal at several volumes in VASP, 2 runs (1 to 6 atoms): 24 to 100 s each on 16 vCPUs (AMD EPYC).", "BEEF-vdW single points on a crystal at several volumes in VASP, 2 runs (1 to 6 atoms): 333 to 478 s each on 16 vCPUs (AMD EPYC).", "r²SCAN+rVV10 single points on a crystal at several volumes in VASP, 2 runs (1 to 6 atoms): 81 to 345 s each on 16 vCPUs (AMD EPYC, Intel Xeon).", "a search with the learned potential PET-MAD, 5 runs (90 atoms): 54 to 134 s each on 16 vCPUs (AMD EPYC).", "rev-vdW-DF2 relaxation of a slab in VASP, with the learned potential PET-MAD choosing the steps, 8 runs (90 atoms): 680 to 999 s each on 16 vCPUs (AMD EPYC, Intel Xeon).", "rev-vdW-DF2 single point on a slab in VASP, with Bader's charges by critic2, 5 runs (90 atoms): 1,184 to 1,727 s each on 16 vCPUs (AMD EPYC, Intel Xeon).", "RPBE, BEEF-vdW and r²SCAN+rVV10 single points on a slab in VASP, 5 runs (90 atoms): 4,024 to 6,728 s each on 16 vCPUs (AMD EPYC, Intel Xeon).", "rev-vdW-DF2 test for spin in VASP, 5 runs (90 atoms): 1,252 to 2,118 s each on 16 vCPUs (AMD EPYC, Intel Xeon).", "rev-vdW-DF2 relaxation of a molecule, and its single points in four functionals, in VASP, 2 runs (2 to 4 atoms): 132 to 197 s each on 16 vCPUs (AMD EPYC, Intel Xeon)."]}